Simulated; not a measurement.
{"formula": "Mo3Se4S2", "space_group": "P3m1", "property": "spontaneous polarisation and its reversal", "method": {"name": "r²SCAN+rVV10, with a search for a non-polar structure from which the Berry phase could be followed, at 0 K", "program": "The DFT code, with our own scripts for that search", "known_error": "In our tests on eight crystals a second program repeated the reference's energy within about 4 meV per atom, but those references all had sound paths to their crystals, and lay less than 200 meV per atom above them."}, "notes": ["The reference was relaxed with its symmetry held, and is given with its own axes, origin and order of sites.", "References were sought only in the crystal's primitive cell. An antipolar order that needs a larger cell wasn't tried, and could lie far lower, even below the crystal."], "caution": "Some of these results are doubtful; see the notes after them.", "structure": {"cell": {"a": 3.258, "c": 19.924}, "sites": [["Mo", "1a", 0, 0, 0], ["Mo", "1a", 0, 0, 0.3496], ["Mo", "1b", "1/3", "2/3", 0.6691], ["Se", "1a", 0, 0, 0.5852], ["Se", "1a", 0, 0, 0.7532], ["Se", "1b", "1/3", "2/3", 0.084], ["Se", "1b", "1/3", "2/3", 0.916], ["S", "1b", "1/3", "2/3", 0.2729], ["S", "1b", "1/3", "2/3", 0.4265]], "relaxed_in": "r²SCAN+rVV10", "starting_structure": "a calculated one from the Alexandria database"}, "values": {"spontaneous_polarisation_μC_per_cm2": null, "switching_barrier_upper_bound_meV_per_atom": null, "polar_well_depth_upper_bound_meV_per_atom": null, "ideal_switching_field_upper_bound_MV_per_cm": null, "reference_energy_above_the_crystal_meV_per_atom": 81.8, "reference_structure": {"space_group": "R-3m", "cell": {"a": 3.287, "c": 56.927}, "sites": [["Mo", "3a", 0, 0, 0], ["Mo", "6c", 0, 0, 0.4416], ["Se", "6c", 0, 0, 0.1958], ["Se", "6c", 0, 0, 0.2542], ["S", "6c", 0, 0, 0.3599]]}}, "ground_state": {"method": "r²SCAN+rVV10", "program": "dft", "energy_above_hull_meV_per_atom": 20, "magnetic_order": "none"}, "notes_on_the_results": {"notes": ["No polarisation or barrier is given. The reference is a non-polar structure halfway to the reversed crystal, but it has no gap, or one under 0.15 eV, in r²SCAN+rVV10 (whose gaps are usually too narrow). Each atom is taken straight to a nearby place of its kind in the reversed copy, so routes on which a group turns far, and most on which layers slide, aren't tried.", "With no path to it, a reference this high says little of how firmly the crystal is polar, and no depth is given for the polar well.", "The remaining notes are on the crystal's structure and ground state.", "The crystal lies 20 meV per atom above another structure of this formula, one from our own calculations in space group Cmcm.", "At its size, the gap in r²SCAN+rVV10 is typically 20 to 40% too narrow, by our tests, and can be under half the real one."]}, "run_times": {"this_property": ["r²SCAN+rVV10 relaxation, 3 runs (9 atoms): from 21 s (220 k-points, 5 steps) to 31 s (540 k-points, 4 steps) on 16 vCPUs (AMD EPYC), summing to 75 s."]}}